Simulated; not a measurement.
{"formula": "ZnAl2GeN4", "space_group": "I-42m", "property": "doping limits", "method": {"name": "r²SCAN supercells of the charged native defects, at one k-point, corrected for their size, and set against HSE06's band edges", "program": "VASP 6.6.1, with our DFT code for the band edges and the permittivity, and pydefect 0.10.1 for the correction", "known_error": "Where two crystals' limits differed by 0.75 eV or more, the one with the lower value had reached the higher measured carrier density in 26 of 26 p-type pairs, mostly against three oxides, and 36 of 47 n-type ones, and in wide gaps the limits can be too hopeful by 0.7 eV or more."}, "notes": ["The limits are from vacancies of Zn, Al, Ge and N; interstitial Zn, Al, Ge and N; the antisites N on Zn, N on Al, N on Ge, Zn on N, Al on N, Al on Zn, Ge on N, Ge on Zn, Ge on Al, Zn on Al, Zn on Ge and Al on Ge. Net charges are in brackets, with any spin. With its electrons paired, each is taken at its usual charges, or, if it has none, at growing charges of both signs, up to one that is too great for it, and beyond 4 only as far as its ions' full charges lead. Unpaired electrons are tried where one of those states has a level for them. A listed state needn't be the defect's stable one anywhere in the gap, and at a high charge may include carriers that the host traps beside it. The supercell has 80 atoms, and its images lie 9.8 Å apart. There, at one mean-value k-point, away from Γ, VASP relaxed 152 defect structures with PBEsol, and then, with r²SCAN, each defect's best at each charge that it held. A relaxation stops, often at its first step in the second functional, once it is predicted to gain under 4 meV more in the first or 8 meV in the second, and that gain is counted. One that runs out of steps may have up to 50 meV left. The size correction (after Kumagai and Oba) uses a static permittivity of 8.8 to 9.0 by axis.", "A limit is the Fermi level at which the first of these native defects costs nothing, and says nothing of whether a dopant dissolves or is shallow.", "The remaining notes are on the crystal's structure and ground state.", "The gap in r²SCAN is typically 20 to 30% too narrow, by our tests."], "caution": "Some of these results are doubtful; see the notes after them.", "structure": {"cell": {"a": 4.462, "c": 8.725}, "sites": [["Zn", "2a", 0, 0, 0], ["Al", "4d", 0, 0.5, 0.25], ["Ge", "2b", 0, 0, 0.5], ["N", "8i", 0.2334, 0.2334, 0.3693]], "relaxed_in": "r²SCAN", "starting_structure": "a calculated one from the Alexandria database"}, "values": {"host_band_gap_eV": 4.23, "p_type_limit_above_valence_band_eV": 2.06, "n_type_limit_below_conduction_band_eV": 1.15, "growth_for_these_limits": "the one that needs the least gas"}, "ground_state": {"method": "r²SCAN", "program": "our DFT code", "energy_above_hull_meV_per_atom": 9, "magnetic_order": "none"}, "notes_on_the_results": {"notes": ["Aligned by the mean electrostatic potential, HSE06's valence-band top lies 0.66 eV below r²SCAN's, and its conduction-band bottom 0.15 eV above r²SCAN's, whose gap is 3.41 eV with the supercell's settings. The chemical potentials are bounded by the crystal's competing phases, calculated in our DFT code with r²SCAN at 0 K, and by N₂ at 1000 K and 1 bar, with free energies from CODATA and the NIST-JANAF tables. Any lower form of its own formula is ignored. These energies put the crystal 9 meV per atom above its competing phases of other formulas, which is within the functional's error, so it is taken as level with them, which narrows the chemical potentials' range or fixes them.", "p-type limit: 2.06 eV, counted from the valence-band top into the gap. With the Fermi level there, Al on Zn (+) costs nothing. This is with chemical potentials, counted from the elements at 0 K, of 0.00 eV for Zn, −2.59 eV for Al, 0.00 eV for Ge and −0.67 eV for N, in equilibrium with elemental Ge, elemental Zn, solid AlN from the Materials Project and solid ZnGeN₂ from the Materials Project. By these energies the crystal can't form from N₂ at 1000 K and 1 bar (−1.03 eV for N), so the growth that needs the least of that gas is taken, whether or not it is the best. For p-type doping it is usually the worst.", "In that growth, with the Fermi level at the valence-band top, the formation energies, in the order in which the donors would pin it, are −2.06 eV for Al on Zn (+), −2.00 eV for Ge on Al (+), −3.19 eV for Ge on Zn (2+), −0.29 eV for the N vacancy (3+), −0.26 eV for interstitial Al (3+), 0.08 eV for the N vacancy (2+, spin 1/2), 0.41 eV for Zn on N (3+), 0.28 eV for interstitial Zn (2+), 1.00 eV for Zn on N (4+, spin 1/2), 1.04 eV for interstitial Ge (4+), 1.42 eV for Ge on N (5+), 1.88 eV for Zn on N (5+), 1.99 eV for Al on N (4+), 2.14 eV for Ge on N (4+, spin 1/2), 2.83 eV for Al on N (5+, spin 1/2), 0.63 eV for the N vacancy (+), 2.09 eV for interstitial Ge (3+, spin 1/2), 4.22 eV for Al on N (6+), 0.73 eV for Ge on Zn (+, spin 1/2), 2.56 eV for interstitial N (3+), 2.89 eV for Ge on N (3+, spin 1), 3.49 eV for Al on N (3+, spin 1/2), 2.56 eV for interstitial N (2+, spin 1/2), 2.60 eV for Zn on N (2+, spin 1/2), 4.86 eV for N on Al (3+, spin 1/2), 3.27 eV for interstitial Al (2+, spin 1/2), 3.35 eV for Ge on N (2+, spin 1/2), 5.18 eV for N on Zn (3+), 3.80 eV for interstitial Ge (2+), 4.99 eV for Al on N (2+), 5.33 eV for N on Zn (2+, spin 1/2), 5.39 eV for N on Al (2+), 3.65 eV for interstitial N (+), 3.99 eV for interstitial Zn (+, spin 1/2), 4.44 eV for Ge on N (+, spin 1), 4.80 eV for Zn on N (+), 5.86 eV for interstitial Ge (+, spin 1/2), 5.90 eV for N on Ge (+), 6.07 eV for N on Zn (+), 6.43 eV for N on Al (+, spin 1/2) and 7.82 eV for Al on N (+, spin 1/2). Where a defect costs more at a greater charge, by these energies it never takes that charge with the Fermi level in the gap. Al on Zn (+) has 4 N at 1.92 Å, where Zn had 4 N at 2.03 Å.", "n-type limit: 1.15 eV, counted from the conduction-band bottom into the gap. With the Fermi level there, Al on Ge (−) costs nothing. This is in the same growth.", "In that growth, with the Fermi level at the conduction-band bottom, the formation energies, in the order in which the acceptors would pin it, are −1.15 eV for Al on Ge (−), −0.97 eV for Zn on Al (−), −0.84 eV for Zn on Ge (2−), 0.60 eV for the Zn vacancy (2−), 1.57 eV for the Al vacancy (3−), 3.99 eV for the Ge vacancy (4−), 1.23 eV for Zn on Ge (−, spin 1/2), 4.10 eV for the Ge vacancy (3−, spin 1/2), 2.89 eV for the Al vacancy (2−, spin 1/2), 5.44 eV for interstitial N (3−), 5.50 eV for the N vacancy (3−), 7.91 eV for N on Al (4−), 6.03 eV for N on Zn (3−), 4.36 eV for the N vacancy (2−, spin 1/2), 6.65 eV for N on Al (3−, spin 1/2), 7.03 eV for N on Ge (3−), 5.28 eV for interstitial N (2−, spin 1/2), 2.85 eV for the Zn vacancy (−, spin 1/2), 5.76 eV for N on Zn (2−, spin 1/2), 8.65 eV for Zn on N (3−), 6.34 eV for N on Ge (2−, spin 1/2), 6.48 eV for N on Al (2−), 3.79 eV for the N vacancy (−), 7.73 eV for Zn on N (2−, spin 1/2), 4.30 eV for interstitial N (−), 4.99 eV for Ge on N (−), 10.80 eV for Al on N (2−), 6.72 eV for N on Zn (−), 6.90 eV for N on Al (−, spin 1/2), 7.17 eV for N on Ge (−), 7.33 eV for Zn on N (−, spin 1) and 10.68 eV for Al on N (−, spin 1/2). Where a defect costs more at a greater charge, by these energies it never takes that charge with the Fermi level in the gap. Al on Ge (−) has 4 N at 1.87 Å, where Ge had 4 N at 1.86 Å.", "HSE06 often falls short in a gap this wide. DD-RSH-CAM, a hybrid whose exact exchange follows the crystal's screening in r²SCAN, puts the band edges 4.9 eV apart, by our DFT code and without spin–orbit coupling. With its edges in place of HSE06's, the same defects would give a p-type limit of 2.57 eV and an n-type limit of 1.29 eV. In our tests on four oxides and nitrides, published n-type limits lay within about 0.2 eV of DD-RSH-CAM's, and three p-type ones between the two hybrids'.", "N on Al (4+), N on Ge (3+), N on Ge (2+), Ge on N (7+) and Ge on N (6+) are left out, since each doesn't hold that charge here, and takes electrons from the valence band or from distant atoms. N on Zn (5−), N on Zn (4−), N on Al (6−), N on Al (5−), N on Ge (5−), N on Ge (4−), Al on N (4−), Al on N (3−), Ge on N (3−), Ge on N (2−) and Ge on Al (−) are left out, since each doesn't hold that charge here, and gives electrons to the conduction band or to distant atoms. Whether a defect holds a charge was tested only in PBEsol or r²SCAN, so a state that is left out might be held with the Fermi level between r²SCAN's band edge and HSE06's. A hole or an electron in a wide orbital that is made of a band's own states is taken to move with that band's edge from r²SCAN to HSE06. The formation energies above include that change, which is 0.15 eV for interstitial Al (2+, spin 1/2) and 0.15 eV for Ge on Zn (+, spin 1/2)."]}, "run_times": {"this_property": ["Our DFT code, r²SCAN single point (8 atoms, 5×5×5 k-mesh): 6 s on 4 vCPUs (Intel Xeon Platinum 8259CL).", "Our DFT code, HSE06 single point (8 atoms, 75 k-points): 10 s on 16 vCPUs (AMD EPYC).", "Our DFT code, r²SCAN single point with band energies (8 atoms, 245 k-points, bands at 4 k-points): 5 s on 4 vCPUs (Intel Xeon 6975P-C).", "Our DFT code, r²SCAN DFPT Γ-point phonons, permittivity and Born charges with their ground state (8 atoms, 5×5×5 k-mesh, further k-points of its own for the field's response): 36 s on 4 vCPUs (Intel Xeon Platinum 8375C).", "pydefect, finite-size charge corrections, 229 runs: 1 to 4 s each on 4 vCPUs, summing to 8.4 min.", "Our DFT code, r²SCAN DFPT permittivity and Born charges with their ground state (8 atoms, 5×5×5 k-mesh, further k-points of its own for the field's response): 11 s on 4 vCPUs (Intel Xeon Platinum 8375C).", "Our DFT code, RPA@r²SCAN dielectric matrix at one q-point with its ground state (8 atoms, 9 k-points, 779 empty bands, 150 eV screening cutoff): 17 s on 4 vCPUs (Intel Xeon).", "Our DFT code, DD-RSH-CAM single point (8 atoms, 75 k-points): 7 s on 16 vCPUs (AMD EPYC).", "Its runs, timed or not, include those on the perfect crystal, and any on an element, but not those behind its hull of competing phases."]}}